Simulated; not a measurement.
{"formula": "Ca3YSc3Te8", "space_group": "R-3m", "property": "Bader charges", "method": {"name": "r²SCAN+rVV10, with Bader's analysis of the density", "program": "our DFT code", "known_error": "In our tests on over 100 crystals, our DFT code's and VASP's mean charges of an element differed by 0.01 e in the median, and by about 0.3 e at most, in perchlorates, where our DFT code's match a calculation with all the electrons."}, "notes": ["Sites are numbered by element in the order of the structure's list, and are given only where an element's atoms differ by 0.05 e or more.", "A Bader charge is not an oxidation state: in a salt it's usually smaller, and in an alloy it also counts how the atoms share the space.", "Our own script averages the atoms' charges, and gives any maximum of the density on a bond between two like atoms of a non-metal or metalloid to those atoms.", "Electrons between the atoms, as in an electride, count as an atom's unless the density has a maximum there.", "The values leave out spin–orbit coupling."], "structure": {"cell": {"a": 8.489, "c": 21.498}, "sites": [["Ca", "9d", 0.5, 0, 0.5], ["Y", "3a", 0, 0, 0], ["Sc", "9e", 0.5, 0, 0], ["Te", "6c", 0, 0, 0.256], ["Te", "18h", 0.1594, 0.8406, 0.5867]], "relaxed_in": "r²SCAN+rVV10", "starting_structure": "a calculated one from the Alexandria database"}, "values": {"mean_charges_e": {"Ca": 1.43, "Y": 1.81, "Sc": 1.63, "Te": -1.37}, "charges_of_unlike_sites_e": {"Te1": -1.44, "Te2": -1.35}, "mean_basin_volumes_Å3": {"Ca": 14.4, "Y": 16.3, "Sc": 12.4, "Te": 43.8}}, "ground_state": {"method": "r²SCAN+rVV10", "program": "our DFT code", "energy_above_hull_meV_per_atom": 43, "magnetic_order": "none"}, "notes_on_the_results": {"notes": ["The remaining notes are on the crystal's structure and ground state.", "The ground state's Fermi level lies about 0.7 eV above a gap of about 0.7 eV, with 2 electrons between them for every 15 atoms."]}, "run_times": {"this_property": ["Our DFT code, r²SCAN+rVV10 single point with Bader charges (15 atoms, 6×6×6 k-mesh): 20 s on 16 vCPUs (AMD EPYC)."]}}